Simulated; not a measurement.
{"formula": "Nb2Au", "space_group": "Fmmm", "property": "electric field gradients and quadrupole couplings", "method": {"name": "r²SCAN", "program": "dft", "known_error": "These runs use's own PAW data, which differ from the ground state's."}, "notes": ["The gradients are for atoms at rest. Vzz is the tensor's principal value of largest size. A coupling is the size of eQVzz/h, for the isotope's tabulated quadrupole moment Q (Stone, IAEA, INDC(NDS)-0833, 2021).", "Spin–orbit coupling is left out, which can move the gradients at and beside Au. In our tests it moved some heavy elements' by next to nothing, and Bi's in Bi₂Se₃ by over half."], "caution": "Some of these results are doubtful; see the notes after them.", "values": {"sites": {"Nb": {"Vzz_1e21_V_per_m2": 2.98, "asymmetry": 0.28, "isotope": "93Nb", "quadrupole_coupling_size_MHz": 23.1, "highest_NQR_line_MHz": 3.82}, "Au": {"Vzz_1e21_V_per_m2": -18.7, "asymmetry": 0.67, "Vzz_axis": "along c", "isotope": "197Au", "quadrupole_coupling_size_MHz": 247, "highest_NQR_line_MHz": 132}}}, "structure": {"cell": {"a": 3.607, "b": 4.295, "c": 13.634}, "sites": [["Nb", "8i", 0, 0, 0.3335], ["Au", "4a", 0, 0, 0]], "relaxed_in": "r²SCAN", "starting_structure": "a calculated one from the Alexandria database"}, "ground_state": {"method": "r²SCAN", "program": "dft", "energy_above_hull_meV_per_atom": 8, "magnetic_order": "none"}, "notes_on_the_results": {"notes": ["By Löwdin's projections in the DFT code, Au's d orbitals hold 9.57 electrons, and dxy + dx²−y² − (dxz + dyz)/2 − dz² is +0.04, with z along the axis of Vzz. These counts move charge from anions to cations, so they compare only between sites with like neighbours, and to about 0.03 electron. A positive imbalance makes Vzz more positive, but uneven p orbitals, which aren't counted, often outweigh it.", "The gradient at Au is less sure than the known error says. Those of linear gold(I) were 11 to 38% too small, and those of square-planar gold(III) up to 1.9 mm/s off, most of all where the measured one is near zero.", "At Nb, a coarser mesh of k-points may change the gradient by up to a quarter, or by 0.04 × 10²¹ V/m² where it is small."]}, "run_times": {"this_property": ["r²SCAN single point with electric field gradients (3 atoms, 19,008 k-points): 78 s on 4 vCPUs (Intel Xeon).", "r²SCAN single point with electric field gradients on a coarser k-mesh as a check (3 atoms, 7,200 k-points): 66 s on 4 vCPUs (Intel Xeon).", "r²SCAN single point (3 atoms, 3,888 k-points): 14 s on 4 vCPUs (AMD EPYC).", "Together these used 11 vCPU-minutes."]}}